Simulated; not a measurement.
{"formula": "TaCrB4", "space_group": "P6/mmm", "property": "Bader charges", "method": {"name": "r²SCAN, with Bader's analysis of the density", "program": "our DFT code", "known_error": "In our tests on over 100 crystals, our DFT code's and VASP's mean charges of an element differed by 0.01 e in the median, and by about 0.3 e at most, in perchlorates, where our DFT code's match a calculation with all the electrons."}, "notes": ["A Bader charge is not an oxidation state: in a salt it's usually smaller, and in an alloy it also counts how the atoms share the space.", "Our own script averages the atoms' charges, and gives any maximum of the density on a bond between two like atoms of a non-metal or metalloid to those atoms.", "Electrons between the atoms, as in an electride, count as an atom's unless the density has a maximum there.", "The values leave out spin–orbit coupling.", "The remaining notes are on the crystal's structure and ground state.", "r²SCAN puts the magnetic metals Cr, Fe and Co too low in energy beside many of their compounds, so one that has been made can seem unstable, most of all where that element is among its competing phases.", "r²SCAN can give a metal moments that are too large, or that the real one lacks, and can choose the wrong order."], "values": {"mean_charges_e": {"Ta": 1.56, "Cr": 1.11, "B": -0.67}, "mean_basin_volumes_Å3": {"Ta": 11.2, "Cr": 8.5, "B": 7.9}}, "structure": {"cell": {"a": 3.041, "c": 6.433}, "sites": [["Ta", "1a", 0, 0, 0], ["Cr", "1b", 0, 0, 0.5], ["B", "4h", "1/3", "2/3", 0.2618]], "relaxed_in": "r²SCAN", "starting_structure": "a calculated one from the Materials Project"}, "ground_state": {"method": "r²SCAN", "program": "our DFT code", "energy_above_hull_meV_per_atom": 7, "magnetic_order": "antiferromagnetic"}, "run_times": {"this_property": ["Our DFT code, r²SCAN single point with Bader charges (12 atoms, 1,024 k-points, spin-polarised): 12 s on 16 vCPUs (AMD EPYC)."]}}